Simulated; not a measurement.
{"fragment": "CH3C(CH3)NCCH2", "formula": "C5H8N", "face": "CoSi₂(111)", "about": "Part of a network of reactions for the thermal atomic layer deposition of CoSi2 on itself. The slab was cut from the crystal at rev-vdW-DF2's lattice (a = 5.349 Å), and is 10.7 Å thick, with its lowest 50% of atoms held and Si outermost. In rev-vdW-DF2 it had the lowest surface energy of 18 endings of 9 low-index faces that aren't polar, each in its smallest cell, at chemical potentials midway between those of the film's equilibria with its two neighbouring solids. In rev-vdW-DF2's tests of this slab with Cl, CO and an adatom, a finer k-mesh than the energies' moved an energy of adsorption by up to 0.02 eV (1.6%), a wider cell (where the site was the same) by 0.01 eV (1.2%), and more held layers by 0.09 eV (7.5%), where the percentages are of those energies' mean size.", "method": "Plane-wave PAW DFT. rev-vdW-DF2 made the structures and vibrations, from starts that learned potentials proposed, and r²SCAN+rVV10, optB88-vdW and RPBE are single points on those structures. optB88-vdW is close kin to rev-vdW-DF2, so their agreement shows little, and RPBE has no dispersion, so it binds large fragments too weakly. A star marks what is adsorbed. Each fragment is alone in its cell on a clean face, where a film that grows is crowded and rough. Energies are electronic, with no zero-point energy unless they say so. The slab is Co36Si72, with its lowest 54 atoms held, in a cell of 1.12 nm² by 27.5 Å, with a dipole correction. Its k-mesh is 2×2 shifted for structures and 3×3 shifted for energies, which are extrapolated from a Gaussian smearing of 0.2 eV. Each energy had a search for lower electronic states. rev-vdW-DF2's also tested for a magnet, and the other methods have spin only where it found one. Free molecules and solids were relaxed in rev-vdW-DF2 too, in cells and meshes of their own, and each method has one cutoff for them and the slab. Atoms count as bonded within 1.22 times the sum of their covalent radii plus 0.1 Å, and hollows of different stacking aren't told apart. Wavenumbers are with the slab held still, so by the reduced mass the stretch of a bond to one of its atoms is too low, by up to about half where that atom is much the lighter.", "search": "The learned potential PET-MAD relaxed 112 starts, which were made by docking it at random sites. It then tried 96 changes to the lowest. Another learned potential relaxed 144 more starts. DFT relaxed 5 of the proposed structures.", "known_errors": ["Against 9 binding energies of H, O and small molecules on Ru, Rh and Ir, derived from measurements, the mean absolute error was 0.33 eV (29% of the mean size) in rev-vdW-DF2, 0.49 (43%) in r²SCAN+rVV10, 0.33 (29%) in optB88-vdW and 0.29 (25%) in RPBE. In rev-vdW-DF2, all of them were too strong. RPBE's error is mostly that of NH₃ and two alkanes, which it binds too weakly or not at all. In rev-vdW-DF2, 7 differences between them of over 0.2 eV (0.61 on average) were 25% off, and 100% had the right sign. So rev-vdW-DF2 missed our pass mark (0.2 eV and 25%, with differences under 50% off and 85% right in sign). Trends between faces are barely tested. No measured case had a halogen, a precursor or a large ligand, or was on Mo or a compound.", "A random 75 early fragments were searched again, about three times as hard and from another seed. In rev-vdW-DF2 that found a state over 0.1 eV lower (3% of a mean formation energy) in 6 of them, by at most 0.8 eV. The larger ones among them had had about 50 to 65 starts on PET-MAD, where later ones have 112."], "formation_energy_eV": {"reaction": "5 CH4(g) + NH3(g) → CH3C(CH3)NCCH2* + 7.5 H2(g)", "rev-vdW-DF2": 4.64, "r²SCAN+rVV10": 5.11, "optB88-vdW": 4.64, "RPBE": 6.53, "range": "1.89 eV, 36% of their mean size (0.47 eV without RPBE)", "signs": "agree"}, "in_rev-vdW-DF2": {"bonded": "C to 1 Co and 1 Si (×2); N to 1 Si", "bonds_to_the_slab_Å": {"C1–Co(s)": [2.16], "C1–Si(s)": [2.22], "C4–Si(s)": [1.92], "C4–Co(s)": [1.97], "N5–Si(s)": [1.95]}, "own_bonds_Å": {"C1–C4": 1.45, "C4–N5": 1.45, "N5–C6": 1.3, "C6–C7": 1.49, "C6–C11": 1.49}, "bader_charge_e": -1.12, "bader_charges_e": {"C1": -0.32, "C4": -0.42, "N5": -1.36, "C6": 0.62, "C7": 0.01, "C11": 0.01}, "work_function_eV": {"clean": 5.15, "with_it": 3.72}, "d_band_centre_of_the_bonded_atoms_when_clean_eV": -1.26, "largest_move_of_a_slab_atom_Å": 0.24, "poses_and_their_eV_above_it_on_the_structures_mesh": [["C to 1 Co and 1 Si (×2); N to 1 Si", 0.0], ["C to 1 Si; C to 1 Co and 1 Si; N to 1 Si", 0.01], ["C to 1 Si; C to 1 Co and 1 Si; N to 1 Si", 0.27], ["C to 1 Si (×2); C to 1 Co", 0.43]], "structure_Å": "C1 0.00 0.00 1.48; H2 -0.04 -1.07 1.71; H3 0.69 0.57 2.12; C4 -1.29 0.61 1.24; N5 -1.35 1.99 1.66; C6 -1.98 2.43 2.71; C7 -1.91 3.89 3.03; H8 -1.94 4.05 4.12; H9 -1.02 4.36 2.60; H10 -2.79 4.39 2.59; C11 -2.80 1.54 3.58; H12 -2.36 1.49 4.59; H13 -2.89 0.53 3.16; H14 -3.81 1.98 3.69; Co(s) -0.45 0.60 -0.54; Si(s) 1.47 -0.51 -0.10; Si(s) -2.55 -0.40 0.20; Si(s) -0.61 2.88 0.09"}, "run_times": ["a search for a fragment's poses with the learned potential PET-MAD (122 atoms): 1,152 s on 16 vCPUs (AMD EPYC).", "relaxations with a learned potential, and not DFT (122 atoms): 24 s on one shared H100.", "rev-vdW-DF2 relaxation of a slab, 6 runs (108 to 122 atoms): 32 to 675 s each on 16 vCPUs (AMD EPYC, Intel Xeon).", "rev-vdW-DF2 single point on a slab, with a search for lower electronic states, 4 runs (108 to 122 atoms): 19 to 911 s each on 16 vCPUs (AMD EPYC, Intel Xeon).", "r²SCAN+rVV10 single point on a slab, with a search for lower electronic states, 2 runs (108 to 122 atoms): 115 to 165 s each on 16 vCPUs (AMD EPYC).", "optB88-vdW single point on a slab, with a search for lower electronic states, 2 runs (108 to 122 atoms): 45 to 107 s each on 16 vCPUs (AMD EPYC, Intel Xeon).", "RPBE single point on a slab, with a search for lower electronic states, 2 runs (108 to 122 atoms): 34 to 77 s each on 16 vCPUs (AMD EPYC, Intel Xeon).", "rev-vdW-DF2 force constants of an adsorbate by finite differences in the DFT code, 3 runs (122 atoms): 380 to 579 s each on 16 vCPUs (AMD EPYC)."]}